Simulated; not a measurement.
{"molecule": "Al(NEtMe)2", "what": "The cross section and rate for the ionisation of bis(ethylmethylamido)aluminium by electrons, with its polarisability, in the gas", "formula": "C6H16AlN2", "ligands": {"NEtMe": "ethylmethylamido"}, "about": "Each species is calculated as one molecule in vacuum, in its lowest form found. Molecules are chosen to fill series, and some have never been made.", "series": ["The ions of M(NEtMe)2, in the gas", "The ions of Al(NEtMe)X, in the gas", "The ions of AlX2, in the gas", "The ions of AlH₂₋ₙ(NEtMe)ₙ, in the gas", "The ions of AlMe₂₋ₙ(NEtMe)ₙ, in the gas", "The ions of AlCl₂₋ₙ(NEtMe)ₙ, in the gas"], "method": {"structure": "The lowest form found of the neutral, a doublet, from starts that the learned potential OrbMol-v2 proposed. It was relaxed in ωB97X-D3(BJ), in PySCF.", "cross_section": "The binary-encounter-Bethe (BEB) model of Kim and Rudd (Phys. Rev. A 50, 3954), a formula with no fitted constant, on the binding and kinetic energies of Hartree–Fock orbitals from PySCF 2.15.1. Those are in def2-TZVP. The level with the largest share (97%) of the orbital that ωB97X-D3(BJ)'s ion lacks is moved to ωB97M-V's vertical ionisation energy, as is any that lies above that, and the others keep Hartree–Fock's energies, which are often too deep. The rates depend strongly on those levels, so they're rougher than the peak. It's the total over all the ions that a collision gives, but leaves out excitation followed by autoionisation. Orbitals of like energies are listed together. Atoms beyond Ne have that basis uncontracted, and SBKJC core potentials, after Huo and Kim (Chem. Phys. Lett. 319, 576). Ionisation from those cores is left out.", "on_G₀W₀'s_levels": "The same sum, on ωB97X-D3(BJ)'s orbitals in that basis, with their binding energies from PySCF's G₀W₀ (density-fitted, by analytic continuation), and with no level moved. Each estimates a band of the photoelectron spectrum, without spin–orbit coupling, though beyond about 20 eV a real band often breaks up into satellites. Levels that DFT puts deeper than 40 eV only keep DFT's energies, and are marked so. A level's make-up is Löwdin's, in the free atoms' orbitals. Each spin has levels of its own, which only roughly stand for the ion's multiplets.", "dipole_and_polarisability": "ωB97M-V without its VV10 term, in PySCF, with all electrons in x2c-TZVPPall and diffuse functions. The polarisability is the electronic part alone, from the dipole in small static fields."}, "checks_against_measurements": ["On 13 measured peak cross sections of main-group molecules (etchants, CO2 and halides of Si, Ga, Ge and Sn), BEB on Hartree–Fock's levels is off by a mean of 1.54 Å² (20.6%), and it misses the limits that were set beforehand (20% in values, 50% in their differences, and 85% of those with the right sign). Its mean signed error is -9.8%, and its largest is 3.71 Å². Its differences between related molecules are 38% off, and 10 of the 11 that are clearly not zero have the right sign. On those 13, BEB on G₀W₀'s levels is off by 22.7%, and misses the limits too. On 7 more (alcohols, oxides of nitrogen and C2H2), which are too few to judge, the two are off by 12.5% and 20.6%, or 16.1% and 19.5% with a rough value for SiMe4.", "The rates, and the cross sections away from the peak, aren't checked.", "On 240 measured photoelectron bands up to 20 eV, of 50 small closed-shell molecules with no metal (matched in order), G₀W₀ is off by a mean of 0.24 eV (1.6%) and at most 1.0 eV, which passes the limit of 3% that was set beforehand. On 58 measured first bands of closed shells, many with heavy atoms, G₀W₀ is off by a mean of 0.15 eV (1.3%) and at most 0.5 eV, which passes the limit of 3% that was set beforehand. Radicals' aren't checked.", "On 16 measured polarisabilities (of hydrides, halides, three metallocenes and OsO4), ωB97M-V is off by a mean of 0.31 Å³ (3.6%), which passes the limit of 6% that was set beforehand, as do its trends. It had no case like this one, so this counts as unchecked."], "vertical_ionisation_energy_eV": {"ωB97M-V": 6.99, "PBE0-D3(BJ)": 7.12, "r²SCAN-D4": 7.1, "B2GP-PLYP-D3(BJ)": 7.02, "CCSD(T)": 7.07}, "Hartree–Fock_orbitals_[binding_eV,kinetic_eV,electrons]": [[8.0, 18.6, 1, "moved to the ionisation energy"], [9.1, 40.0, 2], [9.5, 38.1, 2], [12.2, 38.0, 2], [12.7, 31.2, 2], [13.1, 33.5, 3], [13.4, 33.3, 1], [13.8, 31.1, 4], [14.6, 28.1, 4], [14.8, 31.7, 2], [15.2, 30.9, 2], [15.8, 29.9, 4], [16.8, 28.0, 4], [17.2, 27.5, 2], [18.0, 25.4, 2], [21.5, 36.6, 4], [24.3, 36.9, 4], [27.1, 37.1, 4], [31.9, 45.4, 4], [305.7, 436.0, 12], [422.3, 601.9, 4]], "BEB_cross_section_Å²": {"8 eV": 0.221, "10 eV": 0.835, "12 eV": 1.75, "15 eV": 3.71, "20 eV": 8.73, "30 eV": 16.2, "50 eV": 22.4, "70 eV": 23.7, "100 eV": 22.9, "200 eV": 18.1, "500 eV": 10.5, "1000 eV": 6.36}, "its_peak": {"eV": 73, "Å²": 23.7}, "BEB_rate_coefficient_for_Maxwellian_electrons_m³_per_s": {"kT = 2 eV": {"value": 1.1e-15, "with_the_methods'_highest_and_lowest_ionisation_energies": [1e-15, 1.1e-15]}, "kT = 3 eV": {"value": 6.3e-15, "with_the_methods'_highest_and_lowest_ionisation_energies": [6.1e-15, 6.3e-15]}, "kT = 5 eV": {"value": 3.4e-14, "with_the_methods'_highest_and_lowest_ionisation_energies": [3.4e-14, 3.4e-14]}, "kT = 10 eV": {"value": 1.7e-13, "with_the_methods'_highest_and_lowest_ionisation_energies": [1.7e-13, 1.7e-13]}}, "on_G₀W₀'s_levels": {"G₀W₀_levels_[binding_eV,kinetic_eV,electrons,make-up]": [[7.5, 20.7, 1, "36% Al 3p, 35% Al 3s"], [8.2, 40.9, 2, "71% N 2p"], [8.7, 38.2, 2, "63% N 2p"], [11.3, 39.4, 2, "40% N 2p, 28% C 2p"], [12.0, 31.6, 2, "44% C 2p, 40% H 1s"], [12.4, 33.8, 4, "46% C 2p, 34% H 1s"], [13.0, 31.8, 4, "61% C 2p, 31% H 1s"], [13.8, 28.9, 4, "61% C 2p, 35% H 1s"], [13.9, 32.0, 2, "56% C 2p, 25% H 1s"], [14.2, 30.8, 2, "47% C 2p, 23% H 1s"], [14.7, 30.7, 4, "56% C 2p, 22% H 1s"], [15.5, 28.8, 4, "55% C 2p, 22% H 1s"], [15.9, 28.0, 2, "50% C 2p, 21% N 2p"], [16.6, 25.5, 2, "48% C 2p, 22% N 2p"], [19.3, 37.6, 4, "31% H 1s, 25% C 2p"], [21.6, 37.9, 4, "38% C 2s, 31% H 1s"], [23.7, 38.1, 4, "52% C 2s, 27% H 1s"], [27.1, 46.0, 4, "41% N 2s, 29% C 2s"], [279.7, 435.5, 12, "99% C 1s", "DFT's"], [391.3, 601.4, 4, "100% N 1s", "DFT's"]], "BEB_cross_section_Å²": {"8 eV": 0.0839, "10 eV": 0.991, "12 eV": 2.04, "15 eV": 4.75, "20 eV": 10.7, "30 eV": 19.1, "50 eV": 25.6, "70 eV": 26.7, "100 eV": 25.6, "200 eV": 20.0, "500 eV": 11.6, "1000 eV": 6.97}, "its_peak": {"eV": 70, "Å²": 26.7}, "BEB_rate_coefficient_for_Maxwellian_electrons_m³_per_s": {"kT = 2 eV": 1.2e-15, "kT = 3 eV": 7.5e-15, "kT = 5 eV": 4.2e-14, "kT = 10 eV": 2e-13}, "agreement": "Its first level, at 7.50 eV, is 7% above ωB97M-V's vertical ionisation energy. Its peak is 13% above that on Hartree–Fock's levels, and its rate at kT = 3 eV is 19% above theirs."}, "in_ωB97M-V": {"dipole_moment_D": 0.49, "mean_polarisability_Å³": 19.5}, "atoms_in_ωB97X-D3(BJ)_Å": "Al 0.000 0.000 0.000; C 1.375 3.682 0.272; C 1.218 2.515 -0.705; N 0.010 1.721 -0.506; C -1.208 2.419 -0.890; H 1.380 3.322 1.314; H 2.319 4.220 0.088; H 0.554 4.408 0.173; H 2.094 1.852 -0.619; H 1.234 2.906 -1.742; H -1.149 2.792 -1.931; H -2.074 1.740 -0.830; H -1.428 3.285 -0.238; C 3.805 0.018 1.006; C 2.396 0.074 1.600; N 1.403 -0.705 0.868; C 1.577 -2.142 1.013; H 4.498 0.648 1.587; H 4.207 -1.007 1.008; H 3.804 0.375 -0.037; H 2.062 1.123 1.640; H 2.433 -0.274 2.652; H 0.738 -2.679 0.539; H 2.506 -2.510 0.540; H 1.604 -2.441 2.079", "run_times": ["ωB97X-D3(BJ) relaxations of a neutral species, with its vibrations, and its single points in four functionals and with spin–orbit coupling, and its ions at that structure, its Hartree–Fock orbitals and its dipole in small fields, in PySCF (25 atoms): 1,087 s on 8 vCPUs (AMD EPYC).", "ωB97X-D3(BJ) single points of a neutral and its cation, with the neutral's Hartree–Fock orbitals and G0W0 levels, in PySCF (25 atoms): 282 s on 8 vCPUs (Intel Xeon)."]}